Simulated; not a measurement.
{"formula": "FrTl4F5", "space_group": "C2/m", "property": "relaxed structure and formation energy", "method": {"name": "r²SCAN", "program": "our DFT code", "known_error": "On oxides and halides in our tests, it missed measured formation enthalpies by 0.07 eV per atom and volumes by 1% on average."}, "notes": ["A learned potential took the relaxation's first steps, and DFT finished it. No distortion of lower symmetry was looked for, except any that an order of spins or orbitals brings, so the crystal may be unstable against one.", "The values with spin–orbit coupling rest on a further run, with no atom moved. All the others leave it out. In our tests on six compounds, our DFT code and VASP differed by 0.01 eV per atom on average in the coupling's effect on the formation energy.", "The hull is built from a list of measured and predicted phases of these elements, in the same method. Most of those were relaxed by a learned potential and then loosely by DFT, which in a few left the potential's cell as it was.", "A label such as Tl1 counts that element's sites, in the structure's order.", "The formation energy is relative to bcc Fr (a calculated form, as the solid has never been made), hcp Tl and F₂ molecules.", "Our list of phases has no other structure of this formula, so none was compared.", "Nearly all the compounds of Fr from which the hull is built are copies of like elements' compounds, so a missing competing phase is likelier than usual.", "Francium has no stable isotope, so this crystal is radioactive.", "Without spin–orbit coupling, the gap in r²SCAN of a halide of Tl or Pb is typically about 10% too narrow.", "With spin–orbit coupling a gap in r²SCAN is usually too narrow, so it needn't be nearer the real one than the gap without."], "structure": {"cell": {"a": 13.44, "b": 4.014, "c": 9.852, "beta": 119.2}, "sites": [["Fr", "2a", 0, 0, 0], ["Tl", "4i", 0.1934, 0, 0.7937], ["Tl", "4i", 0.3948, 0, 0.585], ["F", "2c", 0, 0, 0.5], ["F", "4i", 0.2087, 0, 0.3319], ["F", "4i", 0.3718, 0, 0.0887]], "relaxed_in": "r²SCAN", "before_relaxation": {"source": "a guess, made by putting other elements into another crystal's structure, with its cell estimated from like compounds, by learned potentials and a fit to DFT's volumes", "space_group": "C2/m", "cell": {"a": 13.43, "b": 4.004, "c": 9.878, "beta": 119.54}, "sites": [["Fr", "2a", 0, 0, 0], ["Tl", "4i", 0.1941, 0, 0.7954], ["Tl", "4i", 0.3962, 0, 0.5893], ["F", "2c", 0, 0, 0.5], ["F", "4i", 0.2087, 0, 0.3267], ["F", "4i", 0.377, 0, 0.0901]]}}, "values": {"formation_energy_eV_per_atom": -2.008, "energy_above_hull_meV_per_atom": 53, "band_gap_eV": 3.37, "gap_is_direct": false, "least_direct_gap_eV": 3.42, "density_g_per_cm3": 8.13, "volume_Å3_per_atom": 23.2, "magnetic_order": "none", "formation_energy_with_spin_orbit_eV_per_atom": -1.936, "band_gap_with_spin_orbit_eV": 3.2, "least_direct_gap_with_spin_orbit_eV": 3.24, "dimensions_of_bonding": 3, "is_polar": false, "nearest_neighbours_Å": {"Tl–F": 2.53, "Fr–F": 3.04}, "neighbours": {"Fr": "6 F (4 at 3.04 and 2 at 3.10 Å) [FrF₆ octahedron, angles 83 to 97°]", "Tl1": "6 F at 2.67 to 2.98 Å [TlF₆ octahedron, uneven bonds, angles 81 to 98°]", "Tl2": "5 F (1 at 2.53, 2 at 2.78 and 2 at 2.81 Å) [TlF₅ square pyramid; 1 more F at 3.21 Å]", "F1": "6 Tl (2 at 2.79 and 4 at 2.81 Å)", "F2": "5 Tl (1 at 2.53, 2 at 2.78 and 2 at 2.98 Å) and 1 Fr at 3.10 Å", "F3": "3 Tl (2 at 2.67 and 1 at 2.72 Å) and 2 Fr at 3.04 Å"}, "shortest_distances_of_other_pairs_Å": {"Tl–Tl": 3.88}, "lowest_mixture_of_other_formulas": [{"formula": "TlF", "space_group": "Pbcm", "share_of_atoms": 0.7, "formation_energy_eV_per_atom": -1.882, "structure_is_from": "the Materials Project"}, {"formula": "Fr2TlF3", "space_group": "Cmcm", "share_of_atoms": 0.3, "formation_energy_eV_per_atom": -2.475, "structure_is_by_analogy": true}], "energy_above_that_mixture_meV_per_atom": 53}, "notes_on_the_results": {"notes": ["Through its 6 F, Tl1 shares edges with 7 Tl, and corners with 5 Tl (Tl–F–Tl 92 to 180°). Through its 5 F, Tl2 shares edges with 8 Tl, and corners with 6 Tl (Tl–F–Tl 92 to 180°). That count leaves out Fr.", "The relaxed crystal is itself among the listed phases, one built by analogy with a form of CsTl₄F₅.", "No moments survive from a start with parallel spins.", "The band gap is indirect, from the zone-boundary point k = (0.5, 0.5, −0.5) to Γ. The least direct gap lies at a point near k = (0.03, 0, 0.29). Here k is in the reciprocal axes of the conventional cell."]}, "run_times": {"relaxation_and_ground_state": ["The learned potential PET-MAD, first guess at the structure, which DFT may not use (10 atoms): 8 s on 4 vCPUs (AMD EPYC).", "Our DFT code, r²SCAN single point, 2 runs (10 atoms): 13 s (30 k-points) and 52 s (48 k-points, spin-polarised) on 4 vCPUs (Intel Xeon).", "Our DFT code, r²SCAN relaxation (10 atoms, 48 k-points, 13 steps): 3.1 min on 4 vCPUs (Intel Xeon).", "Our DFT code, r²SCAN relaxation (10 atoms, 189 k-points, 2 steps): 7 s on 16 vCPUs (AMD EPYC).", "Our DFT code, r²SCAN single point with band energies (10 atoms, 48 k-points, bands at 90 k-points): 8 s on 16 vCPUs (Intel Xeon).", "Our DFT code, r²SCAN single point with band energies, 2 runs (10 atoms, 48 k-points): 16 s (bands at 11 k-points) and 30 s (bands at 49 k-points) on 4 vCPUs (Intel Xeon).", "Our DFT code, r²SCAN+SOC single point with band energies, 2 runs (10 atoms, 30 k-points): 40 s (bands at 10 k-points) and 5.6 min (with a search for the band edges over many further k-points) on 16 vCPUs (Intel Xeon).", "Together these used 2.1 vCPU-hours."]}}